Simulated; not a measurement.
{"series": "Selective deposition: a molecule's loss from a layer of each inhibitor on amorphous SiO₂ with 4.1 OH per nm², by H₂O [water]", "what_changes": "the inhibitor", "about": "These values are gathered from the members' own records, and the series may have further members that aren't given here. A pair of members is compared in the methods that have both. The methods disagree on it if two put it in opposite orders, each by more than any stated margin, and it's otherwise too close to tell if one is within that margin. Signs are counted likewise. A percentage is null where the mean size is within the margin. Agreement between methods doesn't show that they're right.", "quantities": [{"quantity": "the energy of the fastest reaction's top, from the reactants, in eV", "methods_and_checks": ["Each member is the first loss from one small, full layer, of a molecule from its better-held half (or of the nearest pairs, for a disulfide). A molecule's going back as it came is left out of the losses by heat. Which sorts were searched depends on what lies near those molecules, such as a proton of the face's, so a difference between members may be their packings' doing. A lower path, or another reaction altogether, may exist. Plane-wave PAW DFT on slabs in the DFT code. Learned potentials proposed the structures, r²SCAN+rVV10 converged them, and any other method is a single point on those. Energies have no zero-point terms. The fastest of the searched reactions is taken for each member, by transition-state theory at 250 °C and 10 Pa, so its sort can change along the series. No rate can exceed the gas's collisions with a site. A star marks what is bound to the surface, and an amorphous face is one small patch, whose sites may not be typical. A product can fall back until its by-product leaves, or until a further step uses it up, which is assumed to take a second. An H atom that splits off an arriving molecule on a metal is assumed not to return. This method's transition states missed our check against measurements: r²SCAN+rVV10 put 18 of 19, mostly of small molecules on silicon and metals, lower against the gas than experiments do, and was off by 0.38 eV on average (76% of their mean size, or 3.7 decades in a rate at 250 °C), and rev-vdW-DF2 by 0.30 eV (59%). A second check judged r²SCAN+rVV10's mean errors by pass marks that we fixed beforehand. Its measurements are mostly of small molecules, and its desorptions mostly of weakly bound ones, near 200 K. The 55 free-energy barriers to desorption from metals were 22% off, mostly too high, which passes, but is no better than guessing one value for all (rev-vdW-DF2 was 30% off, mostly too low, and misses). Without Au and Ag r²SCAN+rVV10's error is 32%, which would miss. The 31 on bare oxides and graphite were 18% off, which passes (rev-vdW-DF2 was 29% off, and misses). The 20 prefactors of desorption were 1.5 decades off, mostly too high, which only just passes, but is no better than guessing one value for all. The 16 free-energy barriers to a first reaction on metals were 26% off, mostly too low, which misses (rev-vdW-DF2 was 26% off, mostly too low, and misses). The 14 free-energy barriers to a layer's decomposition on metals were 51% off, mostly too high, which misses, and is no better than guessing one value for all (rev-vdW-DF2 was 50% off, and misses). The worst was four times too high, in a perfect layer that left its fragments no free site, and 3 more layers gave no value. The 10 chances that a precursor reacts at a collision were 4.2 decades off, too high in 8, which misses, and is no better than guessing one value for all (rev-vdW-DF2 was 4.0 decades off, too high in 8, and misses). About half of those references are our estimates from the dose that saturates a face, whereas the calculation is for its best site. The 12 chances that H₂ or CH₄ reacts at a collision with a metal were 1.6 decades off, too high in 12, which passes (rev-vdW-DF2 was 1.0 decades off, too high in 10, and passes). The 43 full layers' densities were 27% off, which misses. On metals the outcome was right for 42 of 43 molecules that react on heating, and 18 of 27 that leave whole, which misses. Another 5 of its slowest cases hadn't ended. No rate was checked for a precursor of Mo, Ru or Hf, on a native oxide, or for any precursor on a layer. These are calculated steps on ideal slabs, and no forecast of whether or where a film grows, even where the methods agree. A rule that we built on such steps called 22 of 50 published cases of selective deposition rightly (44%), where always saying “no selectivity” gets 25."], "members": [{"member": "AcOH [acetic acid]", "note": "C₂H₃O₂* + H₂O → AcOH + OH*. One of its bonds parts where no saddle was located, so its saddle is that of another stage. The layer is crowded, in that its weakest molecule gains 0.3 eV less than a lone one in r²SCAN+rVV10. Any one molecule's loss can relieve that, so a fast loss may only thin the layer.", "r²SCAN+rVV10": -0.09, "rev-vdW-DF2": -0.03, "optB88-vdW": -0.02, "HSE06-D3(BJ)": 0.04, "ωB97M-V": 0.1}, {"member": "CF₃COOH [trifluoroacetic acid]", "note": "C₂F₃O₂* + H₂O → CF₃COOH + OH*. Its top has no imaginary vibration among the atoms that were moved, so it's very flat, or needs more of the face to move. Where a top has no imaginary vibration, its softest one is taken as the reaction's. The layer is crowded, in that its weakest molecule gains 0.3 eV less than a lone one in r²SCAN+rVV10. Any one molecule's loss can relieve that, so a fast loss may only thin the layer.", "r²SCAN+rVV10": 0.14, "rev-vdW-DF2": 0.18, "optB88-vdW": 0.16, "HSE06-D3(BJ)": 0.25, "ωB97M-V": 0.28}, {"member": "EtOH [ethanol]", "note": "C₂H₅O* + H₂O → EtOH + OH*. Another proposed path, which might be lower, came to nothing in DFT.", "r²SCAN+rVV10": 0.95, "rev-vdW-DF2": 0.96, "optB88-vdW": 0.94, "HSE06-D3(BJ)": 1.08, "ωB97M-V": 1.06}, {"member": "Hthd [2,2,6,6-tetramethyl-3,5-heptanedione (enol)]", "note": "C₁₁H₁₉O₂* + H₂O → Hthd + OH*. The layer is crowded, in that its weakest molecule gains up to 0.5 eV less than a lone one in r²SCAN+rVV10. Any one molecule's loss can relieve that, so a fast loss may only thin the layer.", "r²SCAN+rVV10": 0.72, "rev-vdW-DF2": 0.76, "optB88-vdW": 0.75, "HSE06-D3(BJ)": 0.88, "ωB97M-V": 0.92}, {"member": "MeSO₃H [methanesulfonic acid]", "note": "CH₃O₃S* + H₂O → MeSO₃H + OH*. The layer is crowded, in that its weakest molecule gains 0.5 eV less than a lone one in r²SCAN+rVV10. Any one molecule's loss can relieve that, so a fast loss may only thin the layer.", "r²SCAN+rVV10": 0.3, "optB88-vdW": 0.39, "HSE06-D3(BJ)": 0.47, "ωB97M-V": 0.37}, {"member": "OctPO₃H₂ [octylphosphonic acid]", "note": "C₈H₁₈O₃P* + H₂O → OctPO₃H₂ + OH*. One of its bonds parts where no saddle was located, so its saddle is that of another stage. In r²SCAN+rVV10 its products lie 1.40 eV above that top, which can matter more to its rate. The layer is crowded, in that its weakest molecule gains 0.4 eV less than a lone one in r²SCAN+rVV10. Any one molecule's loss can relieve that, so a fast loss may only thin the layer.", "r²SCAN+rVV10": -0.34, "rev-vdW-DF2": -0.3, "optB88-vdW": -0.36, "HSE06-D3(BJ)": -0.23, "ωB97M-V": -0.36}, {"member": "Si(nBu)(OH)₃ [butyltrihydroxysilane]", "note": "C₄H₁₁O₂Si* + H₂O → C₄H₁₂O₃Si + H*. In r²SCAN+rVV10 its products lie 0.27 eV above that top, which can matter more to its rate.", "r²SCAN+rVV10": 0.86, "rev-vdW-DF2": 0.84, "optB88-vdW": 0.85, "HSE06-D3(BJ)": 0.96, "ωB97M-V": 0.99}, {"member": "Si(nPr)(OMe)₃ [trimethoxy(propyl)silane]", "note": "C₅H₁₃O₂Si* + H₂O → C₅H₁₄O₃Si + H*. The layer is crowded, in that its weakest molecule gains 0.3 eV less than a lone one in r²SCAN+rVV10. Any one molecule's loss can relieve that, so a fast loss may only thin the layer.", "r²SCAN+rVV10": 0.93, "rev-vdW-DF2": 0.95, "optB88-vdW": 0.96, "HSE06-D3(BJ)": 1.08, "ωB97M-V": 1.05}, {"member": "SiMe₂(NMe₂)₂ [bis(dimethylamino)dimethylsilane]", "note": "C₄H₁₂NSi* + H₂O → C₄H₁₃NOSi + H*. The layer is crowded, in that its weakest molecule gains 0.5 eV less than a lone one in r²SCAN+rVV10. Any one molecule's loss can relieve that, so a fast loss may only thin the layer.", "r²SCAN+rVV10": 0.93, "rev-vdW-DF2": 0.92, "optB88-vdW": 0.92, "HSE06-D3(BJ)": 1.05, "ωB97M-V": 1.04}, {"member": "SiMe₂(nBu)(NMe₂) [butyl(dimethylamino)dimethylsilane]", "note": "C₆H₁₅Si* + H₂O → C₆H₁₆OSi + H*. A stretch of its way has no located saddle, and a higher one may lie there.", "r²SCAN+rVV10": 0.9, "rev-vdW-DF2": 0.89, "optB88-vdW": 0.86, "HSE06-D3(BJ)": 1.04, "ωB97M-V": 0.95}, {"member": "SiMe₂(nOct)(NMe₂) [(dimethylamino)dimethyl(octyl)silane]", "note": "C₁₀H₂₃Si* + H₂O → C₁₀H₂₄OSi + H*. The layer is crowded, in that its weakest molecule gains 0.5 eV less than a lone one in r²SCAN+rVV10. Any one molecule's loss can relieve that, so a fast loss may only thin the layer.", "r²SCAN+rVV10": 0.99, "rev-vdW-DF2": 1.04, "optB88-vdW": 1.02, "HSE06-D3(BJ)": 1.17, "ωB97M-V": 1.04}, {"member": "SiMe₂Cl₂ [dichlorodimethylsilane]", "note": "C₂H₆ClSi* + H₂O → C₂H₇ClOSi + H*. A stretch of its way has no located saddle, and a higher one may lie there. The layer is crowded, in that its weakest molecule gains 0.3 eV less than a lone one in r²SCAN+rVV10. Any one molecule's loss can relieve that, so a fast loss may only thin the layer.", "r²SCAN+rVV10": 0.8, "rev-vdW-DF2": 0.77, "optB88-vdW": 0.8, "HSE06-D3(BJ)": 0.91, "ωB97M-V": 0.92}, {"member": "SiMe₃(NMe₂) [(dimethylamino)trimethylsilane]", "note": "C₃H₉Si* + H₂O → C₃H₁₀OSi + H*. The layer is crowded, in that its weakest molecule gains 0.4 eV less than a lone one in r²SCAN+rVV10. Any one molecule's loss can relieve that, so a fast loss may only thin the layer.", "rev-vdW-DF2": 1.15, "HSE06-D3(BJ)": 1.27, "ωB97M-V": 1.22}, {"member": "SiPh(OMe)₃ [trimethoxy(phenyl)silane]", "note": "C₈H₁₁O₂Si* + H₂O → C₈H₁₂O₃Si + H*. A stretch of its way has no located saddle, and a higher one may lie there. The layer is crowded, in that its weakest molecule gains 0.4 eV less than a lone one in r²SCAN+rVV10. Any one molecule's loss can relieve that, so a fast loss may only thin the layer.", "r²SCAN+rVV10": 0.91, "rev-vdW-DF2": 0.92, "optB88-vdW": 0.93, "HSE06-D3(BJ)": 1.05, "ωB97M-V": 1.05}, {"member": "benzotriazole", "note": "C₆H₄N₃* + H₂O → benzotriazole + OH*. A stretch of its way has no located saddle, and a higher one may lie there. The layer is crowded, in that its weakest molecule gains 0.4 eV less than a lone one in r²SCAN+rVV10. Any one molecule's loss can relieve that, so a fast loss may only thin the layer.", "r²SCAN+rVV10": -0.06, "rev-vdW-DF2": 0.02, "optB88-vdW": 0.04, "HSE06-D3(BJ)": 0.07, "ωB97M-V": 0.09}, {"member": "nPrCOOH [butanoic acid]", "note": "C₄H₇O₂* + H₂O → nPrCOOH + OH*. A stretch of its way has no located saddle, and a higher one may lie there. The layer is crowded, in that its weakest molecule gains 0.3 eV less than a lone one in r²SCAN+rVV10. Any one molecule's loss can relieve that, so a fast loss may only thin the layer.", "r²SCAN+rVV10": 0.35, "rev-vdW-DF2": 0.39, "optB88-vdW": 0.35, "HSE06-D3(BJ)": 0.49, "ωB97M-V": 0.41}]}, {"quantity": "the fastest reaction's barrier from the bound molecule, in eV"}, {"quantity": "the fastest reaction's effective free-energy barrier G at 250 °C and 10 Pa, in eV, such that its rate for a site is (kT/h) exp(−G/kT)"}]}